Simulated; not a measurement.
{"title": "GeH₄(g) → GeH₃* + H*, at an adatom and the nearest rest atom (bare Ga and bare N) on GaN(000-1)-2×2 with Ga adatoms", "sort": "dissociative adsorption", "process": "epitaxy on GaN from the vapour, or its doping, pretreatment or contamination", "equation": "GeH₄(g) → GeH₃* + H*", "surface": "GaN(000-1)-2×2 with Ga adatoms: the face that ends in N, with one adatom over a hollow and one rest atom in each 2×2 unit. It is clean. The site is an adatom and the nearest rest atom (Ga and N), which are bare. In the equation, * marks a group on the surface.", "molecules": ["germane"], "series": [{"series": "dissociative adsorption, as the reaction changes (crystal: GaN; face: (000-1)-2×2 with metal adatoms; cover of the other sites: none; at an adatom and the nearest rest atom (bare Ga and bare N))", "what_changes": "the reaction", "here": "GeH₄(g) → GeH₃* + H*"}, {"series": "dissociative adsorption, as the face changes (reaction: GeH₄(g) → GeH₃* + H*; crystal: GaN; cover of the other sites: none)", "what_changes": "the face", "here": "(000-1)-2×2 with metal adatoms, at an adatom and the nearest rest atom (bare Ga and bare N)"}, {"series": "dissociative adsorption, as the crystal changes (reaction: GeH₄(g) → GeH₃* + H*; face: (000-1)-2×2 with metal adatoms; cover of the other sites: none; site: an adatom and the nearest rest atom)", "what_changes": "the crystal", "here": "GaN, at an adatom and the nearest rest atom (bare Ga and bare N)"}], "method": {"slab": "The slab has 8 atomic layers, and was built at the bulk's r²SCAN+rVV10 lattice constants. Its lowest two layers are held, as is the underside's ending of H on three dangling bonds in four and NH₃ on the fourth. The top's reconstruction and cover were chosen, and weren't tested against others. For this record DFT relaxed all but the 45 held atoms of the slab's 120 (Ga₅₁N₅₁H₁₈), in a periodic cell of 11.01 by 11.01 Å at 120° (1.05 nm²) that is 30 Å high.", "dft": "Plane-wave PAW DFT in our DFT code, with a cutoff of 510 eV (around which the plane waves fade out), a 2×2 mesh of k-points shifted from Γ by 0.5 and 0.5 of a step, Gaussian smearing of 0.02 eV and a dipole correction. Each gas is one molecule in a box, at the same cutoff. Structures were converged on r²SCAN+rVV10's own forces, to 0.03 eV/Å unless a doubt says otherwise, by our optimiser, in which a learned potential only chooses the next point. Each energy is then a single point with a search for lower electronic states, magnetic ones included. The values in HSE06-D3(BJ), rev-vdW-DF2 and RPBE are such single points on r²SCAN+rVV10's structures, and not those methods' own minima or saddles. RPBE has no dispersion term, so can put a state that dispersion binds, as it does a large adsorbed molecule, far too high.", "search": "Paths were searched with the potential PET-MAD (PET-MAD-S 1.6, learned from r²SCAN without spin), with D3(BJ) added. From 2 choices of reacting atoms it relaxed 96 poses with the bonds half made, tried to climb from 2 of them to saddles, and drove the bonds from 10 other starts, and found 12 paths, repeats included. The choices were of these sorts: GeH₃ goes to the Ga adatom and H to the N rest atom; GeH₃ goes to the N rest atom and H to the Ga adatom. One of the lowest paths was then tried in DFT. A lower path, or another reaction altogether, may exist. Any barrier between the gas and the path's start wasn't searched for in DFT.", "zero_point_terms": "They are harmonic, from the vibrations of 13 atoms at and around the reacting bonds, with all the others held. Each is for r²SCAN+rVV10's own states, and needn't suit a method whose value is between others."}, "known_errors": ["This sort of step missed our check against measurements. Against 3 measured activation energies of hydrides' and HCl's sticking on Si(001) and Ge(001), with zero-point terms added and the lowest of our mechanisms for each, r²SCAN+rVV10 was off by 0.33 eV on average (98% of their mean size), and too low in each. On the same structures the error was 0.26 eV (77%) in HSE06-D3(BJ), 0.21 eV (62%) in rev-vdW-DF2, 0.19 eV (57%) in RPBE. An apparent activation energy of sticking is only a rough measure of the saddle's energy from the gas.", "In 94 random steps of this kind, a second search with two to four times the tries found a path more than 0.1 eV lower, or one with no barrier, in 6, where barriers averaged 1.0 eV. Six slower ones hadn't ended, and neither search can find a mechanism that wasn't among its routes.", "On our structures, mostly of non-metals, VASP's single points repeated 133 of r²SCAN+rVV10's barriers to 0.008 eV on average (1% of their mean size), and 159 reaction energies to 0.012 eV (1%). A finer k-mesh moved such values by under 0.01 eV on average (under 1%), and by 0.17 eV at most.", "Energies are electronic ones, extrapolated to no smearing, with no zero-point, thermal or entropy terms and no spin–orbit coupling. They hold for this slab and coverage, and the slab's size wasn't varied for this case."], "reacting_bonds": {"site_and_mechanism": "GeH₃ goes to the Ga adatom and H to the N rest atom", "bonds_to_form": ["Ge121–Ga119", "H122–N4"], "bonds_to_break": ["Ge121–H122"]}, "outcome": "No barrier was found along this path. DFT followed it downhill to the reacted state. It starts 0.15 eV below the reactants apart, with the gas's nearest atom 3.1 Å from one of the surface's. That took a rough scan of the bonds' lengths out of a shallow minimum, which rose by no more than 0.01 eV. The gas can also stay whole, as the adsorbed complex, and the barrier from that is unknown.", "values": [{"quantity": "barrier from the path's start to its end", "definition": "No saddle was found, in r²SCAN+rVV10. The other methods didn't test that.", "eV": {"r²SCAN+rVV10": 0.0}}, {"quantity": "adsorption energy", "definition": "The energy of the adsorbed complex less that of the reactants apart. It's negative where the gas binds, before it reacts. Only places near the reacting sites were searched.", "eV": {"r²SCAN+rVV10": -0.53, "HSE06-D3(BJ)": -0.67, "rev-vdW-DF2": -0.41, "RPBE": 0.02}, "agreement": "The slab's 3 methods with dispersion agree on the sign, and span 0.26 eV, or 49% of r²SCAN+rVV10's value.", "zero_point_term_to_add_eV": {"r²SCAN+rVV10": 0.02}}, {"quantity": "reaction energy", "definition": "The energy of the path's end less that of the reactants apart. It's negative where the step releases energy. The product is the minimum in which this path ends, and may not be the lowest.", "eV": {"r²SCAN+rVV10": -3.23, "HSE06-D3(BJ)": -3.51, "rev-vdW-DF2": -3.01, "RPBE": -2.79}, "agreement": "The slab's 3 methods with dispersion agree on the sign, and span 0.50 eV, or 15% of r²SCAN+rVV10's value. RPBE, without dispersion, has the same sign as r²SCAN+rVV10.", "zero_point_term_to_add_eV": {"r²SCAN+rVV10": 0.14}}], "states": {"about": "All of these are r²SCAN+rVV10's, unless a key names another method. An atom's number is its place in the cell, and a bonded neighbour is any atom within about 1.3 times the sum of the covalent radii, which at a saddle can be a mere contact. Energies count from the surface before the step, with any arriving gas far away. Stiff vibrations are the harmonic ones above 1300 cm⁻¹, of the atoms around the reacting bonds alone. A slab's gap and edges are those of the whole thin slab at its k-points, surface states and underside included, so they aren't the material's own. Those points omit Γ, so they can overstate even the slab's gap, and serve only to compare states. Where a molecule has no bound empty level, its LUMO is a state of its box. The dipole is the whole cell's, and is positive where its positive end is on top.", "in_order": [{"state": "the surface before the step", "is": "a minimum", "bonded_neighbours_Å": {"N4": "Ga16 1.85, Ga13 1.85, Ga18 1.85", "Ga119": "N5 1.95, N8 1.95, N10 1.95"}, "bader_charges_e": {"N4": -1.61, "Ga119": 1.39}, "gap_eV": {"r²SCAN+rVV10": 1.22, "HSE06-D3(BJ)": 1.92}, "band_edges_from_the_vacuum_eV": {"r²SCAN+rVV10": {"highest_filled": -5.01, "lowest_empty": -3.78}, "HSE06-D3(BJ)": {"highest_filled": -5.23, "lowest_empty": -3.3}}, "dipole_e_Å": -0.21}, {"state": "the arriving gas", "is": "a molecule of GeH₄", "lengths_Å": {"Ge121–H122": 1.52}, "stiff_vibrations_per_cm": [2165, 2175, 2176, 2176], "bonded_neighbours_Å": {"Ge121": "H122 1.52, H125 1.52, H124 1.52, H123 1.52", "H122": "Ge121 1.52"}, "bader_charges_e": {"Ge121": 1.32, "H122": -0.33}, "homo_lumo_gap_eV": {"r²SCAN+rVV10": 8.5, "HSE06-D3(BJ)": 8.66}}, {"state": "the adsorbed complex", "is": "a minimum off the path, the lowest that was found with the gas whole, which may lie at another site", "energy_eV": -0.53, "lengths_Å": {"Ge121–H122": 1.62, "H122–Ga119": 1.83, "Ge121–Ga119": 2.99}, "stiff_vibrations_per_cm": [1650, 1870, 2127, 2170], "bonded_neighbours_Å": {"Ga119": "H122 1.83, N10 1.96, N5 1.96, N8 1.97, Ge121 2.99", "Ge121": "H123 1.52, H124 1.53, H125 1.54, H122 1.62, Ga119 2.99", "H122": "Ge121 1.62, Ga119 1.83"}, "bader_charges_e": {"Ga119": 1.52, "Ge121": 1.25, "H122": -0.41, "sum over the atoms from the gas": 0.08}, "gap_eV": {"r²SCAN+rVV10": 1.2, "HSE06-D3(BJ)": 1.9}, "dipole_e_Å": 0.05, "other_bonds_since_the_reactants": "Ga119–H122 formed"}, {"state": "the path's start", "is": "no minimum, but the point from which DFT's free relaxation began, as the potential's search placed it", "energy_eV": -0.15, "lengths_Å": {"Ge121–Ga119": 4.11, "H122–N4": 3.14, "Ge121–H122": 1.52}}, {"state": "the path's end", "is": "a minimum", "energy_eV": -3.23, "lengths_Å": {"Ge121–Ga119": 2.4, "H122–N4": 1.02, "Ge121–H122": 4.58}, "stiff_vibrations_per_cm": [2114, 2125, 2131, 3471], "bonded_neighbours_Å": {"N4": "H122 1.02, Ga16 1.92, Ga13 1.92, Ga18 1.95", "Ga119": "N10 2.04, N8 2.09, N5 2.09, Ge121 2.40", "Ge121": "H124 1.53, H125 1.53, H123 1.53, Ga119 2.40", "H122": "N4 1.02"}, "bader_charges_e": {"N4": -1.48, "Ga119": 1.22, "Ge121": 0.88, "H122": 0.37, "sum over the atoms from the gas": 0.26}, "gap_eV": {"r²SCAN+rVV10": 1.11, "HSE06-D3(BJ)": 1.83}, "dipole_e_Å": -0.39}]}, "structures": {"about": "Positions in Å of the reacting groups and the atoms that hold them, with the vacuum along +z. The slab is periodic in its plane, so two bonded atoms may be printed a cell apart. The minima and saddles are r²SCAN+rVV10's.", "the path's start": "N4 4.59 1.59 16.65; N5 1.90 3.28 16.73; N8 4.47 4.76 16.73; N10 1.90 6.25 16.73; Ga13 3.73 0.10 15.95; Ga16 6.30 1.59 15.95; Ga18 3.73 3.07 15.95; Ga119 2.75 4.76 17.67; Ge121 3.86 2.57 20.97; H122 4.32 1.77 19.77; H123 4.18 1.85 22.27; H124 4.55 3.93 20.98; H125 2.35 2.79 20.89", "the path's end": "N4 4.58 1.60 16.56; N5 1.91 3.29 16.75; N8 4.45 4.76 16.75; N10 1.90 6.24 16.74; Ga13 3.69 0.04 15.91; Ga16 6.38 1.59 15.91; Ga18 3.66 3.20 15.94; Ga119 2.73 4.80 17.93; Ge121 2.73 4.77 20.33; H122 4.58 1.60 17.58; H123 4.15 4.68 20.89; H124 2.10 6.04 20.90; H125 1.96 3.57 20.87"}, "run_times": ["relaxations with the learned potential PET-MAD and D3(BJ) (120 atoms): 26 s on 8 vCPUs (Intel Xeon).", "search for the step's paths with the learned potential PET-MAD and D3(BJ) (125 atoms): 873 s on 16 vCPUs (AMD EPYC).", "r²SCAN+rVV10 relaxation in our DFT code, with the learned potential PET-MAD choosing the steps, 3 runs (120 to 125 atoms): 80 to 139 s each on 16 vCPUs (AMD EPYC).", "r²SCAN+rVV10 single point in our DFT code, with a search for lower electronic states, 5 runs (120 to 125 atoms): 115 to 190 s each on 16 vCPUs (AMD EPYC).", "r²SCAN+rVV10 relaxation of a molecule in our DFT code, with the learned potential PET-MAD choosing the steps (5 atoms): 18 s on 8 vCPUs (AMD EPYC).", "r²SCAN+rVV10 single point of a molecule in our DFT code, with a search for lower electronic states (5 atoms): 19 s on 8 vCPUs (AMD EPYC).", "r²SCAN+rVV10 search for saddles and their ends in our DFT code, with the learned potential PET-MAD choosing the steps (125 atoms): 835 s on 16 vCPUs (AMD EPYC).", "rev-vdW-DF2 single point of a molecule in our DFT code, with a search for lower electronic states (5 atoms): 11 s on 8 vCPUs (AMD EPYC).", "RPBE single point of a molecule in our DFT code, with a search for lower electronic states (5 atoms): 6 s on 8 vCPUs (AMD EPYC).", "HSE06-D3(BJ) single point of a molecule in our DFT code, with a search for lower electronic states (5 atoms): 16 s on 8 vCPUs (AMD EPYC).", "rev-vdW-DF2 single point in our DFT code, with a search for lower electronic states (120 atoms): 134 s on 16 vCPUs (AMD EPYC).", "RPBE single point in our DFT code, with a search for lower electronic states (120 atoms): 92 s on 16 vCPUs (AMD EPYC).", "HSE06-D3(BJ) single point in our DFT code, with a search for lower electronic states (120 atoms): 26 s on one H100.", "rev-vdW-DF2 single points on 2 structures in our DFT code, with a search for lower electronic states (125 atoms): 274 s on 16 vCPUs (AMD EPYC).", "RPBE single points on 2 structures in our DFT code, with a search for lower electronic states (125 atoms): 505 s on 16 vCPUs (AMD EPYC).", "HSE06-D3(BJ) single points on 2 structures in our DFT code, with a search for lower electronic states (125 atoms): 49 s on one H100.", "r²SCAN+rVV10 force constants by finite differences in our DFT code, 3 runs (120 to 125 atoms): 533 to 2,815 s each on 16 vCPUs (AMD EPYC, Intel Xeon).", "r²SCAN+rVV10 force constants by finite differences in our DFT code (5 atoms): 53 s on 8 vCPUs (AMD EPYC)."]}